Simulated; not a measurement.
{"film": "amorphous In–Ga–Zn oxide (In:Ga:Zn = 1:2:1)", "defect": "one added H", "method": "Plane-wave PAW DFT in VASP 6.6.1, with the potentials In_d, Ga_d_GW, Zn, O and H, at 450 eV, in a periodic amorphous cell of about 72 metal atoms, made self-consistent at the one k-point (¼, ¼, ¼). Each run begins with a rough one in PBEsol, which in a charged cell gives a BRMIX warning, as it starts from neutral atoms. Every run is a single point at a structure that r²SCAN relaxed in our DFT code, in a cell that a learned potential had quenched. A defect's structure is a minimum from a search about one site. It needn't be the lowest there, nor its charge the stable one. The cell has one defect for about 100 O, and a uniform background cancels any charge. Its O are matched to the perfect film's by the least movement, which also names any vacant site, and a distance from the defect is from the nearest of that site and its H. r²SCAN and LAK are meta-GGAs, and HSE06 is a screened hybrid. A quadrupole coupling, as NMR sees it, is C_Q = eQV_zz/h, where V_zz is the largest principal value in size of the electric field gradient at the nucleus, with the atoms at rest and no spin. η is that tensor's asymmetry, from 0 to 1, and near 1 the sign of C_Q means little. Q is 2.85783 for ²H, −25.58 for ¹⁷O, 772 for ¹¹⁵In, 107 for ⁷¹Ga and 122 for ⁶⁷Zn, in mb (Pyykkö, Mol. Phys. 116, 1328, 2018), the last good to 8%. The cores are frozen, so their polarisation is left out. The atoms described are any H, any hydroxyl's O, the nearest metal to any H on metal and, where electrons are trapped, the nearby metal or pair of metals whose spheres gain most s electrons in r²SCAN. Beside an H, those must also match the metals that hold the electrons in our DFT code. If that leaves no O or no metal, the most changed one is added, which is that within 4 Å whose 1s level the defect moves most, up or down. In, Ga and Zn count as bonded to O within 2.65, 2.35 and 2.5 Å, and to H within 2.45, 2.2 and 2.25, and H to O within 1.3.", "film's_making": "The film is modelled by 8 cubic, periodic and stoichiometric cells of 171 atoms, with no surface and no hydrogen of their own. A learned potential cooled each from a melt, at 10 K/ps from 1,900 to 700 K, at no pressure. r²SCAN relaxed the cells to zero pressure, though a cube keeps a shear stress of about 1 GPa, and aged them: it put a vacancy (neutral, and +2) or a proton at each O, or a hydride beside each metal atom, relaxed, undid that and relaxed again, and kept any form that was over 0.04 eV lower with no O–O or metal–metal bond. A wider search can still find lower ones. A sputtered or ALD film isn't made so, and its structure may differ.", "known_errors": "Against PySCF's r²SCAN with all electrons in 11 small molecules, the gradients at In, Ga and Zn were on average 10 to 12% too small with the usual potentials, and 2 to 4% with semicore ones, which free the next s and p shells. With either they were about 4% too small at O, and 3% too large at H. In four cells of amorphous InGaZnO₄, semicore potentials raised In's by 10%, Ga's by 9% and Zn's by 4%. No value here is corrected for that. In five defects' cells with the usual potentials, a cutoff of 600 eV or four k-points moved an element's in r²SCAN by under 1% on average. No larger cell was tried, and no second code has repeated a film.", "lab_check": "Against seven measured couplings of Zn, Ga and O in crystalline oxides and hydroxides, r²SCAN's median miss was 20%, which misses our bar of 15%, LAK's 20% and HSE06's 18%. r²SCAN's were 20 to 26% too small at three Ga, 43% at the one Zn, and up to 17% too large at three O. With semicore potentials, which we tried afterwards, its median miss was 18%. We found none at In or H, or in a film.", "series": "Quadrupole couplings: added H atoms in amorphous In–Ga–Zn oxide (In:Ga:Zn = 1:2:1)", "cell": {"name": "cell 1, site 118", "atoms_with_no_defect": "In18 Ga36 Zn18 O99", "side_Å": 12.86, "film's_density_g/cm³": 5.66}, "charge": "+1", "hydrogen_is": "a hydroxyl", "atoms_within_4_Å_of_the_defect_or_described_below,_by_their_numbers_in_this_cell,_xyz_in_Å": "H 171: 0.00 0.00 0.00; O 160: -0.76 0.51 0.32; O 86: 0.86 -1.37 -1.54; Ga 51: -0.92 0.16 2.19; Ga 35: -2.15 0.40 -1.07; Zn 70: 0.80 2.07 -1.03; O 118: -0.54 1.04 -2.24; O 146: 2.31 1.09 -0.32; O 139: -0.25 -2.47 0.86; O 126: 0.76 -0.51 2.47; Ga 19: -0.57 -2.40 -0.97; Zn 67: 2.59 -0.79 -0.71; O 155: -2.04 -1.40 -1.50; Ga 37: 1.37 -2.07 1.78; Ga 32: 0.58 -0.27 -3.00; O 151: -1.12 1.94 2.69; O 148: -3.52 0.40 0.21; O 123: -0.05 3.62 -0.12; O 99: 2.87 -2.10 0.77; O 133: -2.39 -0.74 2.77; Zn 68: -1.41 3.32 1.25", "about_this_form": ["A wider search in r²SCAN has since found a lower form at this site and charge."], "nuclei": [{"nucleus": "²H of atom 171", "is": "a hydroxyl's H", "neighbours_(and_how_many_O_each_metal_has)": "nearest O at 0.971 and 2.24 Å; its O has Ga at 1.90 Å (4 O), Ga at 1.97 Å (5 O)", "C_Q_MHz": {"r²SCAN": 0.278, "LAK": 0.278, "HSE06": 0.28}, "η": {"r²SCAN": 0.06, "LAK": 0.06, "HSE06": 0.06}}, {"nucleus": "¹⁷O of atom 160", "is": "a hydroxyl's O", "neighbours_(and_how_many_O_each_metal_has)": "Ga at 1.90 Å (4 O), Ga at 1.97 Å (5 O); H at 0.971 Å", "from_the_defect_Å": 0.97, "in_the_perfect_film": "Ga at 1.84 Å (5 O), Ga at 1.85 Å (4 O), Zn at 2.16 Å (5 O), Zn at 2.44 Å (5 O)", "moved_from_there_Å": 0.49, "in_the_perfect_film_in_r²SCAN": {"C_Q_MHz": 3.95, "η": 0.73}, "C_Q_MHz": {"r²SCAN": -6.4, "LAK": -6.7, "HSE06": -6.4}, "η": {"r²SCAN": 0.92, "LAK": 0.82, "HSE06": 0.95}}, {"nucleus": "⁶⁷Zn of atom 70", "is": "the most changed metal within 4 Å", "neighbours": "O at 1.93, 1.99, 2.05 and 2.08 Å; nearest metal Ga at 2.88 Å", "from_the_defect_Å": 2.45, "in_the_perfect_film": "O at 1.95, 2.00, 2.07, 2.16 and 2.33 Å; nearest metal Ga at 3.00 Å", "moved_from_there_Å": 0.36, "in_the_perfect_film_in_r²SCAN": {"C_Q_MHz": 14.7, "η": 0.73}, "C_Q_MHz": {"r²SCAN": -18.2, "LAK": -18.5, "HSE06": -19.1}, "η": {"r²SCAN": 0.77, "LAK": 0.78, "HSE06": 0.76}}], "other_atoms_within_4_Å": {"columns": "the atom (and its neighbours), its distance from the defect in Å, C_Q in MHz in the perfect film in r²SCAN, the same here in r²SCAN, LAK and HSE06, and η here in r²SCAN", "rows": ["O 86 (Ga2Zn) 2.24 5.17 4.92 4.61 5.10 0.41", "Ga 51 (4 O) 2.38 12.8 19.7 19.9 20.5 0.51", "Ga 35 (5 O) 2.43 15.0 14.1 14.2 14.4 0.63", "O 118 (InGa2Zn) 2.53 2.85 -2.74 -2.66 -2.80 0.97", "O 146 (GaZn2) 2.57 5.72 5.64 5.19 5.81 0.26", "O 139 (Ga3) 2.62 4.42 4.44 4.15 4.62 0.58", "O 126 (InGa2) 2.64 5.33 5.18 -4.87 5.41 0.96", "Ga 19 (4 O) 2.65 11.1 16.3 16.2 16.8 0.74", "Zn 67 (4 O) 2.79 -15.0 -14.6 -14.7 -15.1 0.15", "O 155 (Ga2Zn) 2.89 4.70 4.30 3.98 4.51 0.56", "Ga 37 (4 O) 3.06 21.9 22.7 23.0 23.6 0.36", "Ga 32 (4 O) 3.06 10.8 11.8 11.7 12.1 0.81", "O 151 (Ga2Zn2) 3.50 -1.97 -2.30 -2.17 -2.44 0.91", "O 148 (InGaZn, was InGaZn2) 3.55 -2.48 4.32 3.98 4.57 0.68", "O 123 (GaZn3) 3.62 -2.49 -2.27 -2.30 -2.31 0.26", "O 99 (Ga2Zn) 3.64 6.02 6.03 5.61 6.24 0.45", "O 133 (InGaZn) 3.73 5.83 5.61 5.21 5.81 0.39", "Zn 68 (4 O, was 5 O) 3.82 19.7 23.5 23.9 23.8 0.47"]}, "run_times": ["r²SCAN ground state, with core levels and field gradients, in VASP, 2 runs (171 to 172 atoms): 694 to 782 s each on 16 vCPUs (AMD EPYC, Intel Xeon).", "LAK ground state, with core levels and field gradients, in VASP (172 atoms): 1,255 s on 16 vCPUs (Intel Xeon).", "HSE06 ground state, with core levels and field gradients, in VASP (172 atoms): 3,464 s on 16 vCPUs (AMD EPYC)."]}